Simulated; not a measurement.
{"material": "Ti₃Pd₅ on diamond(001)", "family": "contacts to diamond", "design": {"semiconductor": "diamond", "face": "(001)", "contact": "Ti3Pd5", "termination": null}, "name": "Ti₃Pd₅ on diamond(001)", "semiconductor": "diamond", "semiconductor_face": "(001)", "contact": "Ti3Pd5", "contact_structure": "relaxed from COD 1522190", "contact_space_group": "P4/mmm", "spin": "none, so any magnetic order is left out", "terminating_element": null, "segregated_element": null, "method": "Periodic cells of alternating semiconductor and contact, each with two interfaces and its own orientation of the contact, which takes the strain. The learned potential PET-MAD chose each cell's endings and arrangement. Our DFT code then relaxed all but the semiconductor's middle in r²SCAN (PAW, 480 eV). A barrier joins r²SCAN's Fermi level to the bulk's HSE06 band edges through the electrostatic potential in that middle, with spin–orbit coupling in the valence edge. It and the interface energy are means of the cell's two interfaces. The interface energy is against the bulk semiconductor and the strained contact, whose strain energy is the learned potential's, at the chemical potentials given, which are in the middle of any range that is left free, and against the pure element for any added atoms. That with no reservoir has each cell at the potentials that favour it least, of those that the two crystals allow. A relaxation has settled once its forces are under 0.12 eV/Å and the next step promises under 0.03 eV, or once they are under 0.35 eV/Å and two steps have gained under 0.03 eV.", "check_against_measurements": {"summary": "This method failed its comparison with measurements on such contacts. Against published hole barriers of 38 contacts on bare or terminated diamond, it was 0.62 eV off (root mean square), and 0.31 eV too high on average. The difference between two contacts or terminations was 0.66 eV off, which ties with the 0.67 eV of predicting none. Compounds and interface energies are unchecked. That comparison came before terminated faces were made to keep their order, and a rerun of most of those cases was no better. The calculated gap is 5.30 eV, against a measured 5.47 (as quoted by Baumann and Nemanich, Journal of Applied Physics 83, 2072, 1998). So these values are this method's, and aren't known to be a real contact's.", "properties": {}}, "notes": ["every interface is clean and at 0 K; the search lets the outer 3 to 4 Å of each crystal mix, which for a reactive metal can take up most or all of the contact, as that may be only 11 Å thick", "the search is short and can miss the lowest arrangement, and the barriers have no image lowering or band bending", "the k-mesh is shifted to leave out the zone's centre, so states at a band's very edge aren't sampled; a negative barrier means that the Fermi level lies in the band, and its size is rough", "VASP supplied the band edges' small steps from the k-mesh to the true extrema, and the spin–orbit shift"], "electron_barrier_eV": 3.63, "hole_barrier_eV": 1.66, "hse06_band_gap_eV": 5.3, "interface_energy_J_per_m2": 3.51, "interface_energy_with_no_reservoir_J_per_m2": 4.31, "values_are": "means over the cells", "cells_without_a_result": 0, "barrier_standard_error_eV": 0.15, "barrier_standard_error_is": "from the difference between a cell's two interfaces", "chemical_potentials_against_the_elements_eV": {"C": 0.0, "Ti": -0.86, "Pd": -0.51}, "cells": [{"contact_face": "(001)", "contact_strains_percent": [3.1, 3.1], "area_angstrom2": 57.1, "formula": "C162Pd26Ti22", "electron_barrier_eV": 3.52, "hole_barrier_eV": 1.78, "interface_energy_J_per_m2": 3.44, "k_mesh": [4, 4, 1], "largest_force_eV_per_angstrom": 0.329, "relaxation_settled": true, "thickest_mixed_layer_angstrom": 0.0, "contact_atoms": 48, "contact_atoms_over_3.6_angstrom_from_the_semiconductors": 27, "structure_from_the_learned_potential": {"lattice_angstrom": [[7.553, 0.0, 0.0], [0.0, 7.553, 0.0], [3.673, 1.313, 29.805]], "species": ["Ti", "Ti", "Ti", "Ti", "Ti", "Pd", "Pd", "Pd", "Pd", "Pd", "Pd", "Ti", "Ti", "Ti", "Ti", "Ti", "Ti", "C", "C", "C", "C", "C", "C", "C", "C", "C", "C", "C", "C", "C", "C", "C", "C", "C", "C", "C", "C", "C", "C", "C", "C", "C", "C", "C", "C", "C", "C", "C", "C", "C", "C", "C", "C", "C", "C", "C", "C", "C", "C", "C", "C", "C", "C", "C", "C", "C", "C", "C", "C", "C", "C", "C", "C", "C", "C", "C", "C", "C", "C", "C", "C", "C", "C", "C", "C", "C", "C", "C", "C", "C", "C", "C", "C", "C", "C", "C", "C", "C", "C", "C", "C", "C", "C", "C", "C", "C", "C", "C", "C", "C", "C", "C", "C", "C", "C", "C", "C", "C", "C", "C", "C", "C", "C", "C", "C", "C", "C", "C", "C", "C", "C", "C", "C", "C", "C", "C", "C", "C", "C", "C", "C", "C", "C", "C", "C", "C", "C", "C", "C", "C", "C", "C", "C", "C", "C", "C", "C", "C", "C", "C", "C", "C", "C", "C", "C", "C", "C", "C", "C", "C", "C", "C", "C", "C", "C", "C", "C", "C", "C", "Ti", "Ti", "Ti", "Ti", "Ti", "Ti", "Pd", "Pd", "Pd", "Pd", "Pd", "Pd", "Pd", "Pd", "Pd", "Pd", "Ti", "Ti", "Ti", "Ti", "Ti", "Pd", "Pd", "Pd", "Pd", "Pd", "Pd", "Pd", "Pd", "Pd", "Pd"], "cartesian_positions_angstrom": [[3.15, 5.143, -13.014], [1.742, 0.615, -12.954], [4.624, 2.284, -13.033], [0.134, 3.748, -12.621], [6.176, 6.815, -12.599], [0.947, 6.067, -11.487], [3.665, 7.003, -11.391], [5.194, 4.5, -11.429], [2.509, 3.082, -11.285], [0.242, 1.328, -11.141], [5.205, 1.595, -10.782], [2.55, 5.117, -9.678], [2.54, 1.138, -9.582], [0.153, 3.378, -9.278], [0.107, 6.636, -9.163], [4.945, 6.652, -9.17], [4.898, 3.467, -9.104], [6.313, 5.031, -8.164], [1.23, 5.026, -8.099], [3.808, 5.051, -8.064], [6.296, 2.068, -7.969], [6.293, 0.448, -7.956], [1.274, 2.064, -7.916], [1.277, 0.445, -7.905], [3.757, 2.064, -7.9], [3.763, 0.443, -7.89], [2.516, 5.029, -7.23], [7.553, 5.037, -7.23], [5.062, 5.03, -7.225], [-0.014, 2.419, -7.121], [7.547, 0.096, -7.109], [5.049, 2.412, -7.104], [5.041, 0.082, -7.1], [2.513, 0.093, -7.078], [2.516, 2.422, -7.094], [2.515, 3.742, -6.291], [2.512, 6.315, -6.295], [7.549, 3.749, -6.276], [7.549, 6.323, -6.263], [5.041, 3.742, -6.274], [5.05, 6.31, -6.268], [7.547, 1.257, -6.121], [5.038, 1.251, -6.126], [2.511, 1.264, -6.106], [1.255, 3.779, -5.373], [3.778, 6.29, -5.373], [3.781, 3.772, -5.377], [1.264, 6.303, -5.365], [6.293, 3.76, -5.368], [6.295, 6.294, -5.36], [1.257, 1.265, -5.276], [6.286, 1.254, -5.274], [3.771, 1.256, -5.276], [3.775, 5.03, -4.463], [1.262, 5.034, -4.467], [6.294, 5.029, -4.465], [1.258, -0.002, -4.431], [1.258, 2.539, -4.436], [6.293, 2.519, -4.429], [3.779, 2.525, -4.435], [3.779, 7.535, -4.436], [6.296, -0.013, -4.429], [0.0, 0.0, -3.561], [0.0, 2.518, -3.561], [0.0, 5.036, -3.561], [2.518, 0.0, -3.561], [2.518, 2.518, -3.561], [2.518, 5.036, -3.561], [5.036, 0.0, -3.561], [5.036, 2.518, -3.561], [5.036, 5.036, -3.561], [0.0, 1.259, -2.67], [0.0, 3.777, -2.67], [0.0, 6.294, -2.67], [2.518, 1.259, -2.67], [2.518, 3.777, -2.67], [2.518, 6.294, -2.67], [5.036, 1.259, -2.67], [5.036, 3.777, -2.67], [5.036, 6.294, -2.67], [1.259, 6.294, -1.78], [1.259, 1.259, -1.78], [1.259, 3.777, -1.78], [3.777, 6.294, -1.78], [3.777, 1.259, -1.78], [3.777, 3.777, -1.78], [6.294, 6.294, -1.78], [6.294, 1.259, -1.78], [6.294, 3.777, -1.78], [1.259, 7.553, -0.89], [1.259, 2.518, -0.89], [1.259, 5.036, -0.89], [3.777, 7.553, -0.89], [3.777, 2.518, -0.89], [3.777, 5.036, -0.89], [6.294, 7.553, -0.89], [6.294, 2.518, -0.89], [6.294, 5.036, -0.89], [2.518, 5.036, 0.0], [2.518, 0.0, 0.0], [2.518, 2.518, 0.0], [5.036, 5.036, 0.0], [5.036, 0.0, 0.0], [5.036, 2.518, 0.0], [7.553, 5.036, 0.0], [7.553, 0.0, 0.0], [7.553, 2.518, 0.0], [2.518, 6.294, 0.89], [2.518, 1.259, 0.89], [2.518, 3.777, 0.89], [5.036, 6.294, 0.89], [5.036, 1.259, 0.89], [5.036, 3.777, 0.89], [7.553, 6.294, 0.89], [7.553, 1.259, 0.89], [7.553, 3.777, 0.89], [3.777, 3.777, 1.78], [3.777, 6.294, 1.78], [3.777, 1.259, 1.78], [6.294, 3.777, 1.78], [6.294, 6.294, 1.78], [6.294, 1.259, 1.78], [1.259, 3.777, 1.78], [1.259, 6.294, 1.78], [1.259, 1.259, 1.78], [3.777, 5.036, 2.67], [3.777, 7.553, 2.67], [3.777, 2.518, 2.67], [6.294, 5.036, 2.67], [6.294, 7.553, 2.67], [6.294, 2.518, 2.67], [1.259, 5.036, 2.67], [1.259, 7.553, 2.67], [1.259, 2.518, 2.67], [5.036, 2.518, 3.561], [5.036, 5.036, 3.561], [5.036, 0.0, 3.561], [7.553, 2.518, 3.561], [7.553, 5.036, 3.561], [7.553, 0.0, 3.561], [2.518, 2.518, 3.561], [2.518, 5.036, 3.561], [2.518, 0.0, 3.561], [0.001, 6.295, 4.398], [5.028, 6.296, 4.392], [2.514, 6.29, 4.404], [-0.003, 1.258, 4.48], [2.5, 1.25, 4.479], [5.018, 1.253, 4.487], [2.507, 3.778, 4.488], [5.025, 3.789, 4.491], [7.554, 3.784, 4.491], [6.286, 6.281, 5.228], [1.266, 6.29, 5.249], [3.767, 6.28, 5.248], [3.768, 1.238, 5.382], [1.258, 3.806, 5.386], [1.251, 1.244, 5.39], [3.761, 3.796, 5.383], [6.291, 1.248, 5.398], [6.281, 3.807, 5.406], [6.297, 7.467, 6.19], [1.271, 7.468, 6.217], [6.293, 5.121, 6.205], [3.764, 7.464, 6.222], [1.26, 5.118, 6.24], [3.754, 5.111, 6.238], [1.248, 2.531, 6.335], [3.736, 2.524, 6.34], [6.271, 2.517, 6.328], [0.006, 7.113, 6.998], [5.056, 7.108, 7.02], [-0.025, 5.465, 7.036], [5.062, 5.497, 7.035], [2.518, 7.104, 7.081], [2.508, 5.481, 7.101], [4.958, 2.538, 7.192], [0.005, 2.518, 7.201], [2.484, 2.519, 7.287], [3.857, 0.889, 8.314], [1.172, 0.905, 8.335], [3.953, 4.234, 8.395], [1.044, 4.106, 8.409], [6.437, 6.467, 8.676], [6.217, 2.278, 8.722], [1.838, 6.213, 9.708], [6.136, 4.353, 10.099], [2.809, 2.598, 10.05], [4.53, 6.97, 10.234], [0.242, 1.846, 10.575], [7.1, 6.773, 11.373], [0.979, 4.232, 11.379], [3.755, 4.767, 11.409], [5.154, 1.882, 11.397], [2.344, 0.439, 11.636], [1.68, 5.923, 12.99], [6.081, 4.235, 12.757], [3.001, 2.765, 12.804], [-0.003, 1.213, 13.027], [4.617, 7.255, 12.888], [3.862, 4.946, 14.122], [0.765, 3.55, 14.11], [5.234, 2.002, 14.155], [2.411, 0.723, 14.304], [6.865, 6.408, 14.124], [1.705, 5.901, 15.68], [5.98, 4.22, 15.723], [3.068, 2.896, 15.876], [0.095, 1.199, 15.696], [4.546, 7.177, 15.639]]}, "structure_relaxed_in_r2scan": {"lattice_angstrom": [[7.553, 0.0, 0.0], [0.0, 7.553, 0.0], [4.231, 1.482, 29.694]], "species": ["Ti", "Ti", "Ti", "Ti", "Ti", "Pd", "Pd", "Pd", "Pd", "Pd", "Pd", "Ti", "Ti", "Ti", "Ti", "Ti", "Ti", "C", "C", "C", "C", "C", "C", "C", "C", "C", "C", "C", "C", "C", "C", "C", "C", "C", "C", "C", "C", "C", "C", "C", "C", "C", "C", "C", "C", "C", "C", "C", "C", "C", "C", "C", "C", "C", "C", "C", "C", "C", "C", "C", "C", "C", "C", "C", "C", "C", "C", "C", "C", "C", "C", "C", "C", "C", "C", "C", "C", "C", "C", "C", "C", "C", "C", "C", "C", "C", "C", "C", "C", "C", "C", "C", "C", "C", "C", "C", "C", "C", "C", "C", "C", "C", "C", "C", "C", "C", "C", "C", "C", "C", "C", "C", "C", "C", "C", "C", "C", "C", "C", "C", "C", "C", "C", "C", "C", "C", "C", "C", "C", "C", "C", "C", "C", "C", "C", "C", "C", "C", "C", "C", "C", "C", "C", "C", "C", "C", "C", "C", "C", "C", "C", "C", "C", "C", "C", "C", "C", "C", "C", "C", "C", "C", "C", "C", "C", "C", "C", "C", "C", "C", "C", "C", "C", "C", "C", "C", "C", "C", "C", "Ti", "Ti", "Ti", "Ti", "Ti", "Ti", "Pd", "Pd", "Pd", "Pd", "Pd", "Pd", "Pd", "Pd", "Pd", "Pd", "Ti", "Ti", "Ti", "Ti", "Ti", "Pd", "Pd", "Pd", "Pd", "Pd", "Pd", "Pd", "Pd", "Pd", "Pd"], "cartesian_positions_angstrom": [[2.681, 5.003, -12.981], [1.28, 0.417, -12.939], [4.07, 2.11, -12.991], [-0.412, 3.515, -12.727], [5.779, 6.596, -12.69], [0.553, 5.644, -11.427], [3.336, 6.934, -11.374], [4.803, 4.472, -11.399], [1.929, 3.093, -11.352], [0.043, 0.953, -10.946], [5.062, 1.58, -10.87], [2.519, 5.053, -9.647], [2.552, 1.241, -9.663], [0.137, 3.373, -9.308], [0.13, 6.654, -9.163], [4.918, 6.679, -9.277], [4.9, 3.452, -9.139], [6.293, 5.04, -8.153], [1.221, 5.02, -8.092], [3.806, 5.054, -8.084], [6.295, 2.074, -7.969], [6.289, 0.445, -7.965], [1.273, 2.074, -7.927], [1.281, 0.448, -7.917], [3.75, 2.07, -7.914], [3.756, 0.443, -7.92], [2.513, 5.041, -7.232], [7.535, 5.034, -7.214], [5.049, 5.041, -7.211], [-0.008, 2.422, -7.107], [7.547, 0.101, -7.097], [5.036, 2.415, -7.097], [5.036, 0.097, -7.104], [2.515, 0.094, -7.092], [2.513, 2.42, -7.093], [2.511, 3.755, -6.306], [2.518, 6.319, -6.296], [7.552, 3.756, -6.284], [7.545, 6.314, -6.277], [5.042, 3.758, -6.279], [5.041, 6.317, -6.279], [7.546, 1.262, -6.126], [5.038, 1.257, -6.124], [2.514, 1.258, -6.11], [1.26, 3.77, -5.377], [3.776, 6.296, -5.377], [3.77, 3.769, -5.389], [1.258, 6.3, -5.38], [6.298, 3.765, -5.377], [6.293, 6.3, -5.368], [1.254, 1.257, -5.278], [6.292, 1.26, -5.278], [3.775, 1.263, -5.277], [3.777, 5.028, -4.478], [1.258, 5.037, -4.477], [6.295, 5.029, -4.472], [1.257, -0.009, -4.439], [1.257, 2.523, -4.44], [6.295, 2.526, -4.436], [3.779, 2.53, -4.439], [3.778, 7.547, -4.442], [6.295, -0.006, -4.437], [0.0, 0.0, -3.561], [0.0, 2.518, -3.561], [0.0, 5.036, -3.561], [2.518, 0.0, -3.561], [2.518, 2.518, -3.561], [2.518, 5.036, -3.561], [5.036, 0.0, -3.561], [5.036, 2.518, -3.561], [5.036, 5.036, -3.561], [0.0, 1.259, -2.67], [0.0, 3.777, -2.67], [0.0, 6.294, -2.67], [2.518, 1.259, -2.67], [2.518, 3.777, -2.67], [2.518, 6.294, -2.67], [5.036, 1.259, -2.67], [5.036, 3.777, -2.67], [5.036, 6.294, -2.67], [1.259, 6.294, -1.78], [1.259, 1.259, -1.78], [1.259, 3.777, -1.78], [3.777, 6.294, -1.78], [3.777, 1.259, -1.78], [3.777, 3.777, -1.78], [6.294, 6.294, -1.78], [6.294, 1.259, -1.78], [6.294, 3.777, -1.78], [1.259, 7.553, -0.89], [1.259, 2.518, -0.89], [1.259, 5.036, -0.89], [3.777, 7.553, -0.89], [3.777, 2.518, -0.89], [3.777, 5.036, -0.89], [6.294, 7.553, -0.89], [6.294, 2.518, -0.89], [6.294, 5.036, -0.89], [2.518, 5.036, 0.0], [2.518, 0.0, 0.0], [2.518, 2.518, 0.0], [5.036, 5.036, 0.0], [5.036, 0.0, 0.0], [5.036, 2.518, 0.0], [7.553, 5.036, 0.0], [7.553, 0.0, 0.0], [7.553, 2.518, 0.0], [2.518, 6.294, 0.89], [2.518, 1.259, 0.89], [2.518, 3.777, 0.89], [5.036, 6.294, 0.89], [5.036, 1.259, 0.89], [5.036, 3.777, 0.89], [7.553, 6.294, 0.89], [7.553, 1.259, 0.89], [7.553, 3.777, 0.89], [3.777, 3.777, 1.78], [3.777, 6.294, 1.78], [3.777, 1.259, 1.78], [6.294, 3.777, 1.78], [6.294, 6.294, 1.78], [6.294, 1.259, 1.78], [1.259, 3.777, 1.78], [1.259, 6.294, 1.78], [1.259, 1.259, 1.78], [3.777, 5.036, 2.67], [3.777, 7.553, 2.67], [3.777, 2.518, 2.67], [6.294, 5.036, 2.67], [6.294, 7.553, 2.67], [6.294, 2.518, 2.67], [1.259, 5.036, 2.67], [1.259, 7.553, 2.67], [1.259, 2.518, 2.67], [5.036, 2.518, 3.561], [5.036, 5.036, 3.561], [5.036, 0.0, 3.561], [7.553, 2.518, 3.561], [7.553, 5.036, 3.561], [7.553, 0.0, 3.561], [2.518, 2.518, 3.561], [2.518, 5.036, 3.561], [2.518, 0.0, 3.561], [0.007, 6.294, 4.393], [5.038, 6.294, 4.397], [2.523, 6.293, 4.396], [-0.003, 1.255, 4.485], [2.516, 1.252, 4.479], [5.034, 1.255, 4.484], [2.513, 3.785, 4.48], [5.032, 3.781, 4.488], [7.55, 3.781, 4.487], [6.302, 6.293, 5.228], [1.273, 6.291, 5.236], [3.777, 6.293, 5.247], [3.768, 1.246, 5.387], [1.261, 3.792, 5.388], [1.261, 1.24, 5.384], [3.764, 3.794, 5.391], [6.289, 1.244, 5.405], [6.288, 3.793, 5.409], [6.305, 7.465, 6.2], [1.27, 7.456, 6.205], [6.304, 5.124, 6.2], [3.783, 7.46, 6.214], [1.269, 5.127, 6.216], [3.78, 5.127, 6.225], [1.261, 2.516, 6.323], [3.745, 2.524, 6.324], [6.281, 2.514, 6.345], [0.007, 7.126, 7.013], [5.065, 7.12, 7.032], [0.001, 5.456, 7.011], [5.072, 5.495, 7.029], [2.522, 7.113, 7.071], [2.519, 5.472, 7.098], [4.96, 2.539, 7.199], [0.022, 2.514, 7.2], [2.497, 2.507, 7.258], [3.828, 0.895, 8.361], [1.221, 0.866, 8.376], [4.005, 4.271, 8.452], [1.067, 4.061, 8.382], [6.454, 6.298, 8.651], [6.234, 2.266, 8.693], [1.989, 6.144, 9.573], [6.18, 4.295, 10.106], [2.829, 2.648, 9.989], [4.67, 6.944, 10.176], [0.238, 1.88, 10.549], [7.234, 6.766, 11.237], [1.046, 4.236, 11.318], [3.812, 4.79, 11.392], [5.137, 1.838, 11.27], [2.412, 0.431, 11.49], [1.754, 5.92, 12.889], [6.118, 4.229, 12.751], [3.058, 2.74, 12.726], [0.076, 1.146, 12.954], [4.66, 7.233, 12.793], [3.863, 4.911, 14.105], [0.856, 3.532, 14.046], [5.345, 1.98, 14.049], [2.481, 0.639, 14.172], [6.898, 6.401, 14.015], [1.688, 5.878, 15.591], [6.055, 4.2, 15.612], [3.133, 2.778, 15.85], [0.187, 1.224, 15.594], [4.635, 7.181, 15.571]]}}, {"contact_face": "(001)", "contact_strains_percent": [-2.8, -2.8], "area_angstrom2": 50.7, "formula": "C153Pd25Ti21", "electron_barrier_eV": 3.75, "hole_barrier_eV": 1.55, "interface_energy_J_per_m2": 3.59, "rough_electron_barriers_at_the_semiconductors_upper_and_lower_faces_from_the_field_in_its_middle_eV": [4.06, 3.45], "k_mesh": [4, 4, 1], "largest_force_eV_per_angstrom": 0.219, "relaxation_settled": true, "thickest_mixed_layer_angstrom": 0.0, "contact_atoms": 46, "contact_atoms_over_3.6_angstrom_from_the_semiconductors": 26, "structure_from_the_learned_potential": {"lattice_angstrom": [[5.035, 5.035, 0.0], [-5.035, 5.035, 0.0], [-2.145, 1.07, 31.444]], "species": ["Ti", "Ti", "Ti", "Ti", "Ti", "Pd", "Pd", "Pd", "Pd", "Pd", "Ti", "Ti", "Ti", "Ti", "Ti", "Ti", "C", "C", "C", "C", "C", "C", "C", "C", "C", "C", "C", "C", "C", "C", "C", "C", "C", "C", "C", "C", "C", "C", "C", "C", "C", "C", "C", "C", "C", "C", "C", "C", "C", "C", "C", "C", "C", "C", "C", "C", "C", "C", "C", "C", "C", "C", "C", "C", "C", "C", "C", "C", "C", "C", "C", "C", "C", "C", "C", "C", "C", "C", "C", "C", "C", "C", "C", "C", "C", "C", "C", "C", "C", "C", "C", "C", "C", "C", "C", "C", "C", "C", "C", "C", "C", "C", "C", "C", "C", "C", "C", "C", "C", "C", "C", "C", "C", "C", "C", "C", "C", "C", "C", "C", "C", "C", "C", "C", "C", "C", "C", "C", "C", "C", "C", "C", "C", "C", "C", "C", "C", "C", "C", "C", "C", "C", "C", "C", "C", "C", "C", "C", "C", "C", "C", "C", "C", "C", "C", "C", "C", "C", "C", "C", "C", "C", "C", "C", "C", "C", "C", "C", "C", "Ti", "Ti", "Ti", "Ti", "Ti", "Pd", "Pd", "Pd", "Pd", "Pd", "Pd", "Pd", "Pd", "Pd", "Pd", "Ti", "Ti", "Ti", "Ti", "Ti", "Pd", "Pd", "Pd", "Pd", "Pd", "Pd", "Pd", "Pd", "Pd", "Pd"], "cartesian_positions_angstrom": [[0.247, 5.813, -12.93], [-2.773, 6.834, -12.904], [-0.793, 2.784, -12.764], [3.328, 4.826, -12.693], [-3.773, 3.802, -12.504], [1.24, 3.828, -11.465], [-1.64, 4.9, -11.377], [-0.869, 7.701, -11.369], [2.134, 6.609, -11.258], [0.376, 1.034, -11.246], [0.144, 6.256, -9.302], [0.041, 9.197, -9.296], [-0.02, 3.341, -9.256], [-2.648, 6.334, -9.29], [-2.552, 3.399, -9.276], [2.548, 4.208, -9.252], [-1.251, 4.91, -8.102], [-1.258, 7.677, -8.105], [-3.718, 5.078, -7.989], [1.295, 2.489, -7.98], [-1.265, 2.058, -7.986], [1.208, 7.499, -7.992], [3.79, 5.495, -7.986], [1.229, 5.068, -7.981], [-2.483, 5.02, -7.169], [-2.491, 7.561, -7.164], [-0.018, 5.027, -7.165], [-0.026, 7.559, -7.17], [0.032, 0.041, -7.148], [0.023, 2.474, -7.135], [2.488, 7.498, -7.148], [2.502, 5.07, -7.14], [-0.013, 3.756, -6.241], [-0.014, 8.827, -6.239], [-0.037, 6.296, -6.224], [2.534, 3.796, -6.233], [-2.5, 3.746, -6.244], [-2.489, 6.29, -6.229], [0.05, 1.252, -6.194], [2.479, 6.287, -6.197], [1.257, 3.767, -5.351], [1.263, 8.815, -5.356], [-1.255, 3.769, -5.349], [-1.261, 6.29, -5.344], [3.775, 3.785, -5.344], [1.235, 6.291, -5.337], [-3.75, 6.293, -5.333], [-1.258, 1.258, -5.332], [1.252, 7.554, -4.456], [-1.258, 5.032, -4.45], [3.774, 5.04, -4.445], [-3.768, 5.038, -4.451], [1.27, 2.512, -4.449], [1.247, 5.03, -4.453], [-1.258, 7.553, -4.453], [-1.257, 2.513, -4.449], [0.0, 0.0, -3.561], [0.0, 2.518, -3.561], [-2.518, 2.518, -3.561], [-2.518, 5.036, -3.561], [2.518, 2.518, -3.561], [2.518, 5.036, -3.561], [0.0, 5.036, -3.561], [0.0, 7.553, -3.561], [0.0, 1.259, -2.67], [0.0, 3.777, -2.67], [-2.518, 3.777, -2.67], [-2.518, 6.294, -2.67], [2.518, 3.777, -2.67], [2.518, 6.294, -2.67], [0.0, 6.294, -2.67], [0.0, 8.812, -2.67], [-3.777, 3.777, -1.78], [1.259, 1.259, -1.78], [-1.259, 1.259, -1.78], [-1.259, 3.777, -1.78], [-1.259, 6.294, -1.78], [3.777, 3.777, -1.78], [1.259, 3.777, -1.78], [1.259, 6.294, -1.78], [-3.777, 5.036, -0.89], [1.259, 2.518, -0.89], [-1.259, 2.518, -0.89], [-1.259, 5.036, -0.89], [-1.259, 7.553, -0.89], [3.777, 5.036, -0.89], [1.259, 5.036, -0.89], [1.259, 7.553, -0.89], [-2.518, 2.518, 0.0], [-2.518, 5.036, 0.0], [0.0, 0.0, 0.0], [0.0, 2.518, 0.0], [0.0, 5.036, 0.0], [0.0, 7.553, 0.0], [2.518, 2.518, 0.0], [2.518, 5.036, 0.0], [-2.518, 3.777, 0.89], [-2.518, 6.294, 0.89], [0.0, 1.259, 0.89], [0.0, 3.777, 0.89], [0.0, 6.294, 0.89], [0.0, 8.812, 0.89], [2.518, 3.777, 0.89], [2.518, 6.294, 0.89], [-1.259, 1.259, 1.78], [-1.259, 3.777, 1.78], [-3.777, 3.777, 1.78], [1.259, 1.259, 1.78], [1.259, 3.777, 1.78], [1.259, 6.294, 1.78], [-1.259, 6.294, 1.78], [3.777, 3.777, 1.78], [-1.259, 2.518, 2.67], [-1.259, 5.036, 2.67], [-3.777, 5.036, 2.67], [1.259, 2.518, 2.67], [1.259, 5.036, 2.67], [1.259, 7.553, 2.67], [-1.259, 7.553, 2.67], [3.777, 5.036, 2.67], [0.0, 0.0, 3.561], [0.0, 2.518, 3.561], [-2.518, 2.518, 3.561], [-2.518, 5.036, 3.561], [2.518, 2.518, 3.561], [2.518, 5.036, 3.561], [0.0, 5.036, 3.561], [0.0, 7.553, 3.561], [0.008, 3.777, 4.444], [-2.527, 3.772, 4.454], [2.51, 6.292, 4.443], [0.008, 8.823, 4.455], [-0.002, 6.301, 4.448], [2.511, 3.769, 4.452], [0.002, 1.252, 4.446], [-2.518, 6.299, 4.443], [-1.256, 3.766, 5.292], [-1.256, 6.305, 5.313], [-1.255, 8.812, 5.305], [3.777, 6.283, 5.302], [1.256, 6.287, 5.363], [1.263, 1.254, 5.364], [1.244, 3.775, 5.38], [1.256, 8.821, 5.391], [-1.259, 5.035, 6.134], [-1.279, 2.5, 6.146], [3.771, 5.012, 6.164], [-1.254, 7.584, 6.172], [1.236, 5.037, 6.281], [-3.755, 5.062, 6.307], [1.248, 2.499, 6.288], [1.263, 7.536, 6.291], [2.561, 5.021, 7.099], [-2.421, 5.045, 7.123], [-2.443, 2.496, 7.124], [-2.446, 7.55, 7.123], [-0.1, 5.039, 7.141], [-0.102, 2.502, 7.136], [4.977, 5.036, 7.151], [-0.046, 7.573, 7.166], [-0.471, 3.785, 7.926], [-2.083, 3.761, 7.927], [-2.106, 6.294, 7.945], [2.843, 6.248, 7.956], [2.608, 3.77, 7.961], [-0.472, 1.267, 7.984], [-0.386, 6.316, 8.001], [-0.071, 8.823, 8.012], [2.045, 3.779, 9.278], [4.09, 4.908, 9.483], [1.144, 5.764, 9.589], [0.165, 2.824, 9.638], [-3.045, 3.951, 9.773], [-1.833, 6.925, 9.865], [3.036, 6.98, 11.093], [-3.908, 5.901, 11.104], [-0.878, 4.78, 11.115], [0.157, 7.857, 11.152], [2.194, 3.908, 11.42], [-1.885, 6.794, 12.873], [0.084, 2.824, 12.874], [4.242, 4.941, 12.84], [-2.895, 3.908, 12.887], [1.067, 5.924, 12.88], [0.099, 7.915, 14.252], [-0.87, 4.858, 14.312], [3.136, 6.882, 14.223], [2.134, 3.877, 14.187], [-3.885, 5.875, 14.308], [-2.874, 3.801, 15.659], [1.134, 5.941, 15.633], [0.159, 2.846, 15.657], [4.114, 4.877, 15.575], [-1.923, 6.932, 15.659], [0.106, 7.962, 17.355], [-0.859, 4.893, 17.254], [3.164, 6.813, 17.372], [2.186, 3.968, 17.326], [-3.983, 5.794, 17.302]]}, "structure_relaxed_in_r2scan": {"lattice_angstrom": [[5.035, 5.035, 0.0], [-5.035, 5.035, 0.0], [-2.011, 1.095, 31.452]], "species": ["Ti", "Ti", "Ti", "Ti", "Ti", "Pd", "Pd", "Pd", "Pd", "Pd", "Ti", "Ti", "Ti", "Ti", "Ti", "Ti", "C", "C", "C", "C", "C", "C", "C", "C", "C", "C", "C", "C", "C", "C", "C", "C", "C", "C", "C", "C", "C", "C", "C", "C", "C", "C", "C", "C", "C", "C", "C", "C", "C", "C", "C", "C", "C", "C", "C", "C", "C", "C", "C", "C", "C", "C", "C", "C", "C", "C", "C", "C", "C", "C", "C", "C", "C", "C", "C", "C", "C", "C", "C", "C", "C", "C", "C", "C", "C", "C", "C", "C", "C", "C", "C", "C", "C", "C", "C", "C", "C", "C", "C", "C", "C", "C", "C", "C", "C", "C", "C", "C", "C", "C", "C", "C", "C", "C", "C", "C", "C", "C", "C", "C", "C", "C", "C", "C", "C", "C", "C", "C", "C", "C", "C", "C", "C", "C", "C", "C", "C", "C", "C", "C", "C", "C", "C", "C", "C", "C", "C", "C", "C", "C", "C", "C", "C", "C", "C", "C", "C", "C", "C", "C", "C", "C", "C", "C", "C", "C", "C", "C", "C", "Ti", "Ti", "Ti", "Ti", "Ti", "Pd", "Pd", "Pd", "Pd", "Pd", "Pd", "Pd", "Pd", "Pd", "Pd", "Ti", "Ti", "Ti", "Ti", "Ti", "Pd", "Pd", "Pd", "Pd", "Pd", "Pd", "Pd", "Pd", "Pd", "Pd"], "cartesian_positions_angstrom": [[0.266, 5.793, -12.861], [-2.787, 6.809, -12.878], [-0.796, 2.763, -12.774], [3.31, 4.798, -12.772], [-3.778, 3.78, -12.667], [1.258, 3.78, -11.414], [-1.691, 4.855, -11.379], [-0.838, 7.74, -11.367], [2.185, 6.612, -11.274], [0.338, 0.955, -11.271], [0.146, 6.237, -9.31], [0.05, 9.165, -9.382], [-0.068, 3.309, -9.271], [-2.67, 6.362, -9.317], [-2.572, 3.436, -9.38], [2.582, 4.242, -9.268], [-1.254, 4.93, -8.104], [-1.269, 7.661, -8.102], [-3.725, 5.049, -7.996], [1.286, 2.507, -7.982], [-1.274, 2.073, -7.966], [1.205, 7.543, -7.993], [3.789, 5.484, -7.966], [1.227, 5.046, -7.98], [-2.488, 5.013, -7.162], [-2.499, 7.562, -7.153], [-0.026, 5.027, -7.154], [-0.034, 7.579, -7.161], [0.026, 0.055, -7.142], [0.004, 2.484, -7.123], [2.49, 7.505, -7.14], [2.512, 5.072, -7.122], [-0.02, 3.758, -6.238], [-0.016, 8.844, -6.247], [-0.028, 6.303, -6.236], [2.531, 3.795, -6.237], [-2.5, 3.751, -6.246], [-2.485, 6.287, -6.234], [0.046, 1.261, -6.199], [2.467, 6.298, -6.2], [1.255, 3.774, -5.353], [1.26, 8.815, -5.362], [-1.261, 3.77, -5.342], [-1.256, 6.295, -5.34], [3.777, 3.787, -5.348], [1.231, 6.297, -5.333], [-3.749, 6.295, -5.338], [-1.262, 1.258, -5.338], [1.25, 7.56, -4.452], [-1.26, 5.034, -4.449], [3.776, 5.037, -4.448], [-3.768, 5.034, -4.452], [1.268, 2.518, -4.449], [1.25, 5.034, -4.451], [-1.257, 7.558, -4.452], [-1.259, 2.515, -4.449], [0.0, 0.0, -3.561], [0.0, 2.518, -3.561], [-2.518, 2.518, -3.561], [-2.518, 5.036, -3.561], [2.518, 2.518, -3.561], [2.518, 5.036, -3.561], [0.0, 5.036, -3.561], [0.0, 7.553, -3.561], [0.0, 1.259, -2.67], [0.0, 3.777, -2.67], [-2.518, 3.777, -2.67], [-2.518, 6.294, -2.67], [2.518, 3.777, -2.67], [2.518, 6.294, -2.67], [0.0, 6.294, -2.67], [0.0, 8.812, -2.67], [-3.777, 3.777, -1.78], [1.259, 1.259, -1.78], [-1.259, 1.259, -1.78], [-1.259, 3.777, -1.78], [-1.259, 6.294, -1.78], [3.777, 3.777, -1.78], [1.259, 3.777, -1.78], [1.259, 6.294, -1.78], [-3.777, 5.036, -0.89], [1.259, 2.518, -0.89], [-1.259, 2.518, -0.89], [-1.259, 5.036, -0.89], [-1.259, 7.553, -0.89], [3.777, 5.036, -0.89], [1.259, 5.036, -0.89], [1.259, 7.553, -0.89], [-2.518, 2.518, 0.0], [-2.518, 5.036, 0.0], [0.0, 0.0, 0.0], [0.0, 2.518, 0.0], [0.0, 5.036, 0.0], [0.0, 7.553, 0.0], [2.518, 2.518, 0.0], [2.518, 5.036, 0.0], [-2.518, 3.777, 0.89], [-2.518, 6.294, 0.89], [0.0, 1.259, 0.89], [0.0, 3.777, 0.89], [0.0, 6.294, 0.89], [0.0, 8.812, 0.89], [2.518, 3.777, 0.89], [2.518, 6.294, 0.89], [-1.259, 1.259, 1.78], [-1.259, 3.777, 1.78], [-3.777, 3.777, 1.78], [1.259, 1.259, 1.78], [1.259, 3.777, 1.78], [1.259, 6.294, 1.78], [-1.259, 6.294, 1.78], [3.777, 3.777, 1.78], [-1.259, 2.518, 2.67], [-1.259, 5.036, 2.67], [-3.777, 5.036, 2.67], [1.259, 2.518, 2.67], [1.259, 5.036, 2.67], [1.259, 7.553, 2.67], [-1.259, 7.553, 2.67], [3.777, 5.036, 2.67], [0.0, 0.0, 3.561], [0.0, 2.518, 3.561], [-2.518, 2.518, 3.561], [-2.518, 5.036, 3.561], [2.518, 2.518, 3.561], [2.518, 5.036, 3.561], [0.0, 5.036, 3.561], [0.0, 7.553, 3.561], [0.007, 3.773, 4.448], [-2.528, 3.778, 4.452], [2.506, 6.293, 4.451], [0.007, 8.812, 4.449], [0.007, 6.296, 4.446], [2.512, 3.775, 4.451], [0.01, 1.259, 4.452], [-2.524, 6.298, 4.452], [-1.26, 3.775, 5.294], [-1.254, 6.293, 5.296], [-1.252, 8.809, 5.3], [3.777, 6.292, 5.295], [1.25, 6.298, 5.389], [1.26, 1.262, 5.392], [1.253, 3.776, 5.385], [1.256, 8.812, 5.394], [-1.261, 5.039, 6.142], [-1.273, 2.51, 6.147], [3.775, 5.032, 6.146], [-1.251, 7.554, 6.154], [1.246, 5.033, 6.304], [-3.771, 5.045, 6.321], [1.255, 2.514, 6.312], [1.261, 7.554, 6.327], [2.589, 5.033, 7.097], [-2.426, 5.044, 7.135], [-2.441, 2.511, 7.15], [-2.425, 7.547, 7.124], [-0.1, 5.041, 7.144], [-0.1, 2.521, 7.138], [4.957, 5.043, 7.149], [-0.071, 7.563, 7.163], [-0.471, 3.793, 7.944], [-2.098, 3.775, 7.939], [-2.084, 6.297, 7.957], [2.89, 6.262, 7.975], [2.824, 3.785, 7.946], [-0.472, 1.275, 7.975], [-0.395, 6.307, 7.995], [-0.335, 8.816, 7.964], [2.153, 3.824, 9.269], [4.179, 4.975, 9.55], [1.193, 5.755, 9.568], [0.359, 2.843, 9.616], [-2.751, 3.982, 9.914], [-1.722, 6.891, 9.91], [3.198, 6.937, 11.182], [-3.882, 5.874, 11.057], [-0.68, 4.754, 11.108], [0.364, 7.885, 11.117], [2.33, 3.919, 11.401], [-1.741, 6.801, 12.82], [0.26, 2.793, 12.869], [4.359, 4.904, 12.875], [-2.745, 3.952, 12.889], [1.187, 5.914, 12.873], [0.241, 7.909, 14.249], [-0.735, 4.863, 14.309], [3.27, 6.882, 14.223], [2.27, 3.872, 14.198], [-3.754, 5.89, 14.33], [-2.769, 3.805, 15.662], [1.278, 5.914, 15.643], [0.254, 2.861, 15.656], [4.26, 4.879, 15.621], [-1.749, 6.924, 15.634], [0.243, 7.942, 17.36], [-0.758, 4.898, 17.281], [3.287, 6.837, 17.37], [2.28, 3.895, 17.326], [-3.786, 5.846, 17.298]]}}], "notes_on_the_results": {"notes": ["the search could add or remove atoms at the chemical potentials given, as if from a reservoir, and the interface energy includes what that gained; had the two crystals been their only source, with pure elements left over, the same cells would give 4.31 J/m², or less if those elements reacted in turn"]}, "run_times": ["structure search with the learned potential PET-MAD, 2 runs (199 to 210 atoms): 1,010 to 1,124 s each on 16 vCPUs (Intel Xeon).", "r²SCAN relaxation in our DFT code, 2 runs (199 to 210 atoms): 434 to 521 s each on 16 vCPUs (AMD EPYC).", "r²SCAN single point in our DFT code (210 atoms): 615 s on 16 vCPUs (AMD EPYC).", "r²SCAN single point in our DFT code (199 atoms): 159 s on 16 vCPUs (AMD EPYC)."]}